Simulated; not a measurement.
{"formula": "CuGaSeS", "space_group": "I2_12_12_1", "property": "refractive index and optical absorption", "method": {"name": "r²SCAN by independent particles, moved to HSE06's gap, without excitons, local fields, phonons or spin–orbit coupling", "program": "dft", "known_error": "In our tests on 54 crystals with direct gaps over 1.2 eV, it missed the refractive index measured below the gap by 3% on average, while Abbe numbers were about a quarter too high, and absorption near the edge was often only half the measured."}, "notes": ["The onsets share the error of HSE06's gap. In our tests on 80 compounds of Cu or Ag, HSE06 missed the measured gap by 0.35 eV on average, and was usually too narrow.", "The remaining notes are on the crystal's structure and ground state.", "r²SCAN puts Cu's and Ag's filled d levels too high, so such a compound's gap is typically 0.6 to 1.1 eV too narrow, and can close."], "caution": "Some of these results are doubtful; see the notes after them.", "values": {"refractive_index_at_long_wavelengths": 2.71, "electronic_permittivity": 7.33, "refractive_index_at_589_nm": 3.03, "refractive_index_at_589_nm_by_polarisation": {"along a": 3.05, "along b": 3.05, "along c": 2.99}, "birefringence_at_long_wavelengths": 0.015, "birefringence_at_589_nm": 0.056, "abbe_number": null, "onset_of_direct_absorption_at_1_per_μm_eV": 1.83, "onset_above_band_gap_eV": 0.09, "onset_of_direct_absorption_at_10_per_μm_eV": 2.9, "direct_absorption_at_589_nm_per_μm": 3.7, "efficiency_of_an_ideal_solar_cell_0.5_μm_thick_by_direct_absorption_percent": 25.1}, "structure": {"cell": {"a": 5.437, "b": 5.476, "c": 10.821}, "sites": [["Cu", "4c", 0, 0.25, 0.11], ["Ga", "4c", 0, 0.25, 0.6216], ["Se", "4a", 0.7593, 0, 0.25], ["S", "4b", 0.25, 0.9949, 0]], "relaxed_in": "r²SCAN", "starting_structure": "a calculated one from the Materials Project"}, "ground_state": {"method": "r²SCAN", "program": "dft", "energy_above_hull_meV_per_atom": 8, "magnetic_order": "none"}, "notes_on_the_results": {"notes": ["Every transition is moved up by 0.84 eV, which makes the least direct gap 1.74 eV, as in HSE06. That is also its band gap.", "The transition across r²SCAN's least direct gap, at Γ, is allowed: its Kane energy 2|p|²/m is 1.8 eV, as a mean over polarisations (0.00 along a, 0.00 along b and 5.4 along c). Another strong transition lies only 0.08 eV higher, and isn't counted.", "Some polarisation reaches 1 per μm at 1.77 eV, and at 1.93 eV all of them do, a spread of 0.16 eV. By axis, it is first reached at 1.84 eV along a, 1.93 eV along b and 1.77 eV along c.", "Up to 9 eV, the mean ε₂, smoothed, has peaks of 6.5 at 3.3 eV, 7.3 at 5.2 eV and 9.5 at 7.1 eV.", "Light of 589 nm lies above the direct gap, so the index there is the real part of a complex one, which we haven't tested and which can change fast with the wavelength. The mean index rises by 0.0826 from 656 to 486 nm, for an Abbe number of 24.6, which doesn't count, since the crystal absorbs at or near those wavelengths.", "Sunlight (AM1.5G) offers 21.2 mA/cm² above the band gap of 1.74 eV, of which a film 500 nm thick on a mirror, with no reflection at its front, absorbs 18.9. With only the radiative loss of a perfect absorber with that gap, a film's efficiency would be 25.1%."]}, "run_times": {"this_property": ["HSE06 single point with band energies (8 atoms, 5×5×5 k-mesh, bands at 1 k-point): 98 s on 16 vCPUs (Intel Xeon).", "r²SCAN single point with independent-particle optics, 2 runs (8 atoms, 200 k-points): 15 s (1 k-point for the optics, 12 empty bands) and 3.5 min (32 empty bands) on 4 vCPUs (AMD EPYC).", "Together these used 41 vCPU-minutes."]}}